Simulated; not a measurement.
{"material": "amorphous As₃₃Te₆₇", "family": "selector and phase-change alloys", "design": {"base": "Te", "second": "As", "second_percent": 33, "third": null, "third_percent": 0, "fourth": null, "fourth_percent": 0}, "nominal_atomic_percent": {"As": 33.0, "Te": 67.0}, "method": "One cell of this glass, which learned potentials quenched from the melt and DFT then relaxed. One cell's values scatter about the glass's. The melts were cooled under a load, which was chosen to bring six trial glasses near their measured densities. So fast a quench leaves more disorder than a real glass has, and the composition may really crystallise or unmix. VASP then calculated the cells in r²SCAN+rVV10 at one k-point, without spin. A cell counts as relaxed if no force is over 0.15 eV/Å. A learned potential proposes how the ions follow a strain or a field, and directions in which it slides are pinned. That can leave one cell's modulus a fifth too high. The moduli are Voigt's averages, an upper bound. Neighbours are counted within 0.4 Å of the sum of their covalent radii but not across four-membered rings, and their means are over the atoms. The mean bond length averages each kind of bond's median. The formation energy is from the elements' crystals and molecules, whose runs had their own cutoff and k-meshes, with no correction. The electrons' responses are plain r²SCAN's. The spectrum is of independent electrons on a finer mesh, with the empty bands raised by HSE06's shift. Tauc's line is fitted where α is 100,000 to 400,000 per cm. The index is at 1550 nm, from that spectrum alone. The index leaves out the defects' absorption, below the Tauc gap or under 0.25 eV in r²SCAN. A nearly gapless cell's index can be a fifth from the others'.", "check_against_measurements": {"summary": "Against measurements on chalcogenide films and glasses, this method's mean error, and its root-mean-square error in a change, were: density 3% low and 4% (32 cases, and 1 with no value); Young's modulus 14% low and 20% (32 cases); index 7% high and 11% (18 cases); dielectric constant κ 4% high and 24% (8 cases, and 2 with no value); Tauc gap 22% low and 29% (27 cases). Over amorphous materials of all sorts, they were 1% high and 2% for 50 bond lengths, and 1% high and 13% for 53 coordination numbers. Between like materials the Tauc gap did no better than predicting no change. There were too few cases to judge dielectric constant κ. No formation energy or thermal conductivity was compared.", "properties": {"density": {"bar": "met", "least_change_taken_as_resolved": "10%"}, "Young's modulus": {"bar": "missed, with an error in a change of 20%, against a bar of 13% and 44% for predicting no change", "least_change_taken_as_resolved": "22%"}, "refractive index": {"bar": "missed, with an error in a change of 11%, against a bar of 3.5% and 22% for predicting no change", "least_change_taken_as_resolved": "13%"}, "mean bond length": {"bar": "missed, with an error in a change of 2.7% among films, against a bar of 2% and 22% for predicting no change", "least_change_taken_as_resolved": "4%"}, "mean coordination number": {"bar": "missed, with an error in a change of 13% (15% among films), against a bar of 10% and 69% for predicting no change", "least_change_taken_as_resolved": "17%"}}, "failed": {"Tauc gap, between like materials": "an error in a change of 29%, against a bar of 9% and 24% for predicting no change"}}, "atoms_in_the_cell": {"As": 32, "Te": 65}, "density_g_per_cm3": 5.491, "youngs_modulus_gpa": 20.45, "mean_coordination": 2.412, "mean_bond_length_angstrom": 2.691, "formation_energy_ev_per_atom": 0.123, "bulk_modulus_gpa": 15.693, "shear_modulus_gpa": 7.971, "failures": [], "structure_from_the_learned_potential": {"cubic_cell_side_angstrom": 14.572, "positions_angstrom": {"As": [[12.21, 5.555, 4.258], [8.732, 7.679, 2.477], [10.457, 13.439, 12.244], [5.052, 13.724, 9.015], [8.266, 2.689, 7.578], [11.83, 7.985, 4.149], [11.671, 5.35, 1.826], [5.157, 14.542, 3.414], [14.439, 14.26, 8.412], [12.53, 14.169, 10.031], [9.102, 14.039, 10.212], [8.236, 11.508, 7.663], [4.58, 5.237, 3.552], [6.29, 13.779, 1.292], [11.256, 0.806, 13.53], [10.692, 0.391, 8.58], [11.134, 7.765, 1.779], [3.034, 8.394, 3.117], [2.495, 6.271, 4.24], [3.276, 1.031, 2.259], [5.503, 8.12, 2.929], [1.416, 5.138, 12.87], [9.234, 6.043, 9.264], [11.419, 13.979, 2.879], [14.494, 0.491, 2.678], [14.255, 5.134, 11.063], [8.311, 12.865, 13.368], [1.078, 1.411, 9.68], [2.799, 1.904, 7.951], [9.901, 5.395, 5.21], [0.674, 4.297, 2.427], [9.485, 11.67, 9.806]], "Te": [[4.976, 10.37, 8.39], [14.063, 6.253, 1.053], [1.036, 4.663, 7.273], [2.651, 7.572, 10.174], [11.549, 7.811, 12.128], [7.899, 10.806, 11.74], [2.558, 14.257, 11.022], [8.643, 6.594, 13.426], [5.751, 8.163, 9.994], [9.608, 10.527, 0.037], [5.407, 10.692, 2.214], [1.642, 10.049, 14.255], [8.002, 12.291, 3.621], [8.527, 2.676, 14.239], [5.862, 3.365, 14.3], [12.304, 2.083, 3.071], [4.889, 0.348, 13.919], [3.219, 4.292, 1.492], [13.454, 10.55, 1.651], [10.069, 2.817, 5.609], [6.201, 6.193, 0.076], [13.395, 13.22, 4.48], [1.895, 11.989, 4.167], [3.882, 11.061, 12.85], [12.034, 4.912, 12.373], [14.449, 7.756, 11.265], [8.425, 8.515, 8.918], [12.836, 1.727, 11.595], [8.927, 8.607, 4.961], [14.207, 9.123, 3.954], [4.81, 3.424, 5.454], [12.111, 7.066, 7.554], [11.967, 10.599, 12.885], [7.223, 13.925, 7.433], [6.784, 0.096, 11.83], [13.369, 1.241, 6.568], [0.702, 10.553, 6.877], [8.426, 5.141, 3.035], [3.45, 5.077, 11.237], [8.555, 0.616, 1.545], [4.877, 1.796, 9.594], [5.887, 9.699, 14.078], [7.284, 5.109, 7.741], [6.158, 8.365, 5.454], [9.633, 13.999, 5.104], [10.78, 11.771, 6.667], [2.207, 10.655, 9.223], [11.555, 9.51, 8.634], [12.779, 13.693, 0.354], [14.399, 2.497, 0.616], [3.401, 14.128, 6.925], [4.454, 11.401, 5.022], [13.204, 3.604, 8.137], [9.99, 2.72, 9.621], [3.321, 7.095, 6.571], [1.704, 1.653, 4.298], [6.684, 2.062, 3.905], [2.682, 7.657, 0.597], [10.695, 11.11, 2.605], [13.914, 11.103, 10.546], [7.515, 5.41, 11.135], [1.891, 2.61, 13.304], [0.418, 7.476, 6.992], [0.562, 12.891, 12.357], [2.292, 13.213, 1.64]]}}, "structure_relaxed_by_dft": {"cubic_cell_side_angstrom": 14.787, "positions_angstrom": {"As": [[12.508, 5.812, 4.544], [8.905, 7.761, 2.562], [10.322, 13.675, 12.357], [4.958, 13.933, 8.789], [8.669, 2.853, 7.828], [12.003, 8.221, 4.306], [11.949, 5.47, 2.116], [5.523, 14.783, 3.54], [14.463, 14.325, 8.661], [12.506, 14.341, 10.215], [9.044, 14.485, 10.35], [8.326, 11.811, 7.719], [4.55, 5.127, 3.638], [6.668, 14.065, 1.411], [11.279, 0.731, 13.713], [10.771, 0.545, 8.778], [11.341, 7.847, 1.897], [3.221, 8.377, 3.057], [2.542, 6.351, 4.327], [3.517, 0.817, 2.317], [5.679, 8.054, 2.937], [1.143, 5.17, 12.998], [9.29, 6.425, 9.558], [11.595, 14.201, 2.972], [0.008, 0.241, 2.861], [14.333, 5.349, 11.081], [8.119, 13.045, 13.406], [0.941, 1.173, 10.006], [2.487, 1.74, 8.126], [10.178, 5.593, 5.446], [0.717, 4.164, 2.408], [9.573, 12.136, 9.858]], "Te": [[4.97, 10.505, 8.599], [14.357, 6.281, 1.236], [1.696, 4.249, 7.828], [2.59, 7.866, 10.373], [11.465, 8.176, 11.894], [8.001, 11.036, 11.696], [2.594, 14.202, 11.112], [8.834, 7.096, 13.669], [5.692, 8.285, 10.243], [9.735, 10.665, 0.164], [5.929, 10.531, 1.974], [1.63, 9.943, 14.399], [8.142, 12.423, 3.452], [8.552, 2.565, 14.097], [6.004, 3.565, 14.398], [12.848, 1.946, 3.291], [4.942, 0.605, 14.36], [3.238, 4.209, 1.532], [13.727, 10.785, 1.74], [10.416, 3.029, 5.835], [6.681, 6.203, 0.485], [13.535, 13.364, 4.625], [2.051, 11.885, 3.8], [3.822, 11.207, 13.115], [12.233, 5.446, 12.554], [14.654, 8.058, 11.306], [8.256, 8.764, 8.965], [12.906, 1.619, 11.812], [8.947, 8.874, 5.001], [14.447, 9.162, 3.947], [4.804, 3.323, 5.527], [12.299, 7.449, 7.57], [11.982, 10.638, 13.164], [7.211, 14.138, 7.218], [6.287, 14.486, 12.094], [13.635, 1.172, 6.765], [0.681, 10.372, 6.941], [8.706, 5.254, 3.265], [3.451, 5.622, 11.944], [8.768, 0.928, 1.539], [4.781, 1.777, 9.366], [5.864, 9.7, 14.058], [7.558, 5.204, 7.973], [6.137, 8.742, 5.482], [9.585, 14.351, 4.961], [10.784, 12.09, 6.665], [2.21, 10.779, 9.347], [11.496, 9.858, 8.62], [12.892, 13.867, 0.227], [14.682, 2.363, 0.57], [3.185, 13.926, 6.777], [4.392, 11.796, 5.267], [13.793, 3.621, 8.346], [10.459, 2.965, 9.823], [3.508, 7.312, 6.543], [1.876, 1.368, 4.322], [6.798, 2.283, 3.828], [2.819, 7.63, 0.549], [10.958, 11.258, 2.609], [14.235, 11.145, 10.955], [7.703, 5.706, 11.509], [1.842, 2.678, 13.337], [0.451, 7.648, 7.098], [0.537, 13.104, 12.685], [2.847, 13.207, 1.477]]}}, "run_times": ["melt and quench on a learned NEP in LAMMPS, and an anneal on PET-MAD-S 1.6, 6 runs (97 to 103 atoms): 985 to 1,357 s each on 4 vCPUs (AMD EPYC).", "r²SCAN+rVV10 relaxation in VASP, 6 runs (97 to 103 atoms): 1,513 to 4,142 s each on 16 vCPUs (AMD EPYC, Intel Xeon).", "r²SCAN response to a field in VASP, with no result, 3 runs: 101 to 16,566 s each on 16 vCPUs (AMD EPYC, Intel Xeon).", "r²SCAN+rVV10 elastic constants in VASP, 6 runs (97 to 103 atoms): 964 to 2,455 s each on 16 vCPUs (AMD EPYC, Intel Xeon).", "HSE06 levels in VASP, 4 runs (97 to 103 atoms): 163 to 347 s each on 16 vCPUs (AMD EPYC, Intel Xeon).", "r²SCAN optical spectrum in VASP, 4 runs (97 to 103 atoms): 557 to 2,065 s each on 16 vCPUs (AMD EPYC).", "r²SCAN response to a field in VASP (97 atoms): 7,166 s on 16 vCPUs (Intel Xeon)."]}